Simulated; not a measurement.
{"formula": "C2H10N2O12S4Zn3", "space_group": "C2/c", "property": "refractive index and optical absorption", "method": {"name": "r²SCAN+rVV10 by independent particles, moved to HSE06's gap, without excitons, local fields, phonons or spin–orbit coupling", "program": "dft", "known_error": "In our tests on 54 crystals with direct gaps over 1.2 eV, it missed the refractive index measured below the gap by 3% on average, while Abbe numbers were about a quarter too high, and absorption near the edge was often only half the measured."}, "notes": ["Local fields would lower the index and the absorption most for light polarised perpendicular to its layers. In our tests on four layered semiconductors, that index less the one within the layers was 0.2 to 0.6 too high, so a large birefringence may be half the real one, and a small one many times too small or of the wrong sign.", "The onsets share the error of HSE06's gap. In our tests on 19 crystals other than halides to which it gave over 6 eV, HSE06 missed the measured gap, mostly an edge of absorption, by 0.65 eV on average, and was usually too narrow.", "Coordinates of k are in the reciprocal axes of the conventional cell.", "The remaining notes are on the crystal's structure and ground state.", "The gap in r²SCAN+rVV10 is typically 20 to 30% too narrow, by our tests."], "structure": {"cell": {"a": 13.477, "b": 8.309, "c": 12.817, "beta": 105.93}, "sites": [["N", "8f", 0.1903, 0.0529, 0.0237], ["H", "8f", 0.1309, 0.0976, 0.0514], ["H", "8f", 0.1626, 0.0418, 0.4722], ["H", "8f", 0.1711, 0.21, 0.8922], ["H", "8f", 0.2039, 0.3772, 0.0598], ["H", "8f", 0.247, 0.0067, 0.0885], ["Zn", "4e", 0, 0.9935, 0.25], ["Zn", "8f", 0.0396, 0.377, 0.405], ["C", "8f", 0.2323, 0.1773, 0.9642], ["S", "8f", 0.0683, 0.289, 0.6321], ["S", "8f", 0.165, 0.2454, 0.2618], ["O", "8f", 0.0238, 0.117, 0.6253], ["O", "8f", 0.0285, 0.391, 0.9201], ["O", "8f", 0.0837, 0.2464, 0.15], ["O", "8f", 0.1258, 0.2906, 0.5436], ["O", "8f", 0.1283, 0.1068, 0.3222], ["O", "8f", 0.142, 0.3972, 0.3192]], "relaxed_in": "r²SCAN+rVV10", "starting_structure": "a measured one from the Crystallography Open Database"}, "values": {"refractive_index_at_long_wavelengths": 1.68, "electronic_permittivity": 2.82, "refractive_index_at_589_nm": 1.7, "refractive_index_at_589_nm_by_polarisation": {"nearly perpendicular to the bc plane": 1.68, "at 10° from c": 1.71, "along b": 1.71}, "birefringence_at_long_wavelengths": 0.038, "birefringence_at_589_nm": 0.039, "abbe_number": 52, "onset_of_direct_absorption_at_1_per_μm_eV": 6.41, "onset_above_band_gap_eV": 0.09, "onset_of_direct_absorption_at_10_per_μm_eV": 6.63, "direct_absorption_at_589_nm_per_μm": 0, "efficiency_of_an_ideal_solar_cell_0.5_μm_thick_by_direct_absorption_percent": 0.0}, "ground_state": {"method": "r²SCAN+rVV10", "program": "dft", "energy_above_hull_meV_per_atom": 151, "magnetic_order": "none"}, "notes_on_the_results": {"notes": ["Every transition is moved up by 1.19 eV, which makes the least direct gap 6.33 eV, as in HSE06. That is also its band gap, to within 0.02 eV.", "The transition across r²SCAN+rVV10's least direct gap, at a point near k = (0.41, 0, −0.5), is forbidden or nearly so: its Kane energy 2|p|²/m is under 0.01 eV. The first transition at that point whose mean Kane energy is 1 eV or more lies 0.79 eV higher.", "The polarisations' onsets lie close together: their spread, from where one reaches 1 per μm to where all do, is 0.08 eV.", "Up to 13 eV, the mean ε₂, smoothed by 0.1 eV, has peaks of 1.9 at 7.0 eV and 2.7 at 8.5 eV."]}, "run_times": {"this_property": ["HSE06 single point with band energies (66 atoms, 15 k-points, bands at 8 k-points): 48 s on 32 vCPUs (AMD EPYC).", "r²SCAN+rVV10 single point with independent-particle optics (66 atoms, 30 k-points, 324 bands, k·p interpolation between the k-points): 59 s on 16 vCPUs (AMD EPYC).", "r²SCAN+rVV10 single point with independent-particle optics (66 atoms, 30 k-points, 1 k-point for the optics, 109 empty bands): 46 s on 16 vCPUs (AMD EPYC).", "Together these used 54 vCPU-minutes."]}}